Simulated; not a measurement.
{"material": "amorphous Ge₄₇As₁₆Se₃₇", "nominal_atomic_percent": {"As": 16.0, "Ge": 47.0, "Se": 37.0}, "how_its_cells_were_made": "A learned potential (a NEP) cooled 6 melts of about 100 atoms (starting temperature 1200 K) at 0.7 K/ps, under 0.3 GPa, and another, PET-MAD, annealed them. VASP, in r²SCAN+rVV10 without spin, then relaxed each glass's atoms and volume at 0 K. The melts were cooled under a load, which was chosen to bring six trial glasses near their measured densities. So fast a quench leaves more disorder than a real glass has, and the composition may really crystallise or unmix.", "cells": 6, "density": {"method": "The volume that VASP's r²SCAN+rVV10 gave after the learned potential's quench.", "known_error": "It was about 4% under the measured density in 32 chalcogenide glasses and films.", "g_per_cm3": 4.82}, "thermal_conductivity": {"method": "Calculated by the harmonic theory of Allen and Feldman, in r²SCAN+rVV10 without spin, by our plane-wave PAW DFT code. That relaxed each cell's atoms again at its volume, to 0.003 eV/Å, and found its force constants by perturbation theory, at 300 eV and Γ. They were interpolated to 4×4×4 wavevectors, with the long-ranged forces of the Born charges. A mode's diffusivity sums its couplings to the others by the heat flux, and we gave that sum's delta function a Gaussian's standard deviation of 0.45 to 0.47 meV, which is four spacings of the lower half of the modes. The modes have Bose–Einstein statistics, and the structure is frozen at every temperature. Anharmonicity, the long free paths of sound waves, any electrons' heat and a film's interfaces are left out.", "known_error": "It usually reads low, and it failed its check on changes. For about 35 chalcogenide glasses and films at room temperature, it gave a median of about 0.75 of the measured value, and 0.6 to 1.15 for eight in ten. Most bulk selenides read about 0.7, as did Ge₂Sb₂Te₅, the best-measured film, while one laboratory's films and two Te-rich glasses mostly read high. It followed the changes among bulk Ge–Ga–Se glasses, but among like tellurides it did worse than assuming none. Other temperatures are unchecked, and many such glasses soften or crystallise below 600 K.", "numerical_tests": "In tests on about ten chalcogenide cells, another k-point moved the value at 300 K by up to 4%, and the recommended 500 eV by about 1% at most. Leaving out the Born charges' forces lowered it by 2 to 6%. VASP's force constants, with our own sum, gave 7% more in one cell. Twice the atoms moved GeSe₂'s by −1 ± 3%.", "at_300_k_w_per_m_k": 0.215, "its_standard_error_over_the_cells": 0.002, "by_cell_at_300_k_w_per_m_k": {"1": 0.219, "2": 0.209, "3": 0.217, "4": 0.214, "5": 0.211, "6": 0.219}, "thermal_diffusivity_at_300_k_mm2_per_s": 0.142, "by_temperature_w_per_m_k": {"100 K": 0.188, "150 K": 0.203, "200 K": 0.21, "250 K": 0.213, "300 K": 0.215, "400 K": 0.217, "500 K": 0.218, "600 K": 0.218}}, "minimum_thermal_conductivity": {"method": "Cahill and Pohl's formula, for comparison, with the speeds of sound from Voigt's averages of VASP's r²SCAN+rVV10 elastic constants. For those a learned potential proposed how the ions follow a strain.", "known_error": "It reads high. For about 35 chalcogenides, the value at 300 K was a median 1.3 times the measured one, and 1.1 to 2.1 for eight in ten. Such cells' Young's moduli average about 14% under the measured ones, so the speeds are probably a little low.", "longitudinal_and_transverse_speeds_km_per_s": [3.1, 1.74], "at_300_k_w_per_m_k": 0.41, "at_high_temperature_w_per_m_k": 0.42}, "thermodynamics": {"method": "Our harmonic sums over the same r²SCAN+rVV10 modes of our DFT code, at constant volume.", "known_error": "They weren't checked against measurements. They leave out anharmonicity, expansion, the glass transition and the configurational entropy.", "heat_capacity_j_per_g_k": {"100 K": 0.222, "150 K": 0.27, "200 K": 0.294, "250 K": 0.306, "300 K": 0.313, "400 K": 0.321, "500 K": 0.324, "600 K": 0.326}, "vibrational_entropy_at_300_k_j_per_k_and_mole_of_atoms": 38.2, "zero_point_energy_mev_per_atom": 28.3}, "vibrations": {"method": "Our sums over the same harmonic r²SCAN+rVV10 modes and Allen–Feldman diffusivities of our DFT code, with the cells pooled. A participation ratio is 1 where all atoms share a mode's energy equally.", "known_error": "They weren't checked against measurements. In four cells of various glasses, VASP's wavenumbers agreed within about 5 cm⁻¹ (root mean square). So small a cell describes the lowest band poorly, and overstates a localised mode's participation ratio.", "columns": ["per cent of the modes", "their mean diffusivity in mm²/s", "per cent of the conductivity at 300 K", "their mean participation ratio at Γ", "per cent of the infrared intensity at Γ, by the Born charges of every cell"], "by_wavenumber_per_cm": {"0 to 20": [0.7, 1.17, 5.9, 0.26, 0.0], "20 to 40": [5.0, 0.407, 15.1, 0.44, 1.1], "40 to 60": [9.0, 0.283, 18.9, 0.45, 2.3], "60 to 80": [10.9, 0.24, 19.3, 0.5, 3.8], "80 to 100": [11.3, 0.186, 15.4, 0.51, 4.7], "100 to 120": [8.4, 0.132, 8.0, 0.47, 4.7], "120 to 140": [4.7, 0.089, 3.0, 0.34, 4.0], "140 to 160": [4.2, 0.065, 2.0, 0.26, 6.3], "160 to 180": [5.4, 0.061, 2.3, 0.24, 8.8], "180 to 200": [5.5, 0.053, 2.0, 0.25, 9.0], "200 to 220": [6.3, 0.048, 2.0, 0.23, 11.5], "220 to 240": [7.5, 0.039, 2.0, 0.22, 13.4], "240 to 260": [8.5, 0.039, 2.2, 0.22, 13.1], "260 to 280": [7.1, 0.029, 1.3, 0.17, 9.2], "280 to 300": [4.6, 0.018, 0.5, 0.1, 6.5], "300 to 320": [0.8, 0.005, 0.0, 0.04, 1.4]}}, "dielectric_response": {"method": "Perturbation theory in r²SCAN+rVV10 by our DFT code, on one shifted k-point, with the ions' part from the harmonic modes at Γ. One soft mode can dominate that part in a cell, so these are medians over every cell.", "known_error": "These weren't checked against measurements, and defect levels in a quenched cell's gap can inflate them. In 99 chalcogenide cells the electronic constant was a median 6% above that of a method in VASP, and the static one 9%. In every cell, the program warned that the k-points may be too few for this response.", "electronic_dielectric_constant": 14.0, "static_dielectric_constant": 20.9, "mean_born_charges_e": {"As": -0.62, "Ge": 1.73, "Se": -1.98}}, "run_times": ["r²SCAN+rVV10 relaxation, perturbation theory with a field and Allen–Feldman sums in our DFT code, 6 runs (100 atoms): 887 to 1,152 s each on 16 vCPUs (AMD EPYC)."]}